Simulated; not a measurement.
{"conductor": "PtSi (MnP type)", "space_group": "Pnma (62)", "shape": "a free-standing (001) film with both faces ending in Si that, as cut, lies 0.66 Å above the next layer, of Pt", "atoms_in_the_bare_cut's_repeat": "Pt4Si4", "nominal_thickness_nm_at_r²SCAN's_lattice": 0.6, "series": ["The (001) films of PtSi (MnP type) with both faces ending in Si that, as cut, lies 0.66 Å above the next layer, of Pt", "Conductors' bare films of about 0.7 nm in thickness"], "about": "The ballistic conductance counts the channels that are open along the current, with the atoms at rest. It's the most that this perfect periodic structure could pass, with ideal contacts, and isn't a resistivity: a real line conducts far less once it's longer than a mean free path, and roughness can scatter its surface's states most.", "method": "Plane-wave PAW DFT in VASP, in r²SCAN, PBEsol, RPBE and PBEsol+SOC, at 450 eV, with the datasets Si and Pt, about 15 Å of vacuum and no dipole correction. The structure is r²SCAN's, and in PBEsol and RPBE it's scaled evenly to that method's own bulk volume, without being relaxed again. PBEsol+SOC adds spin–orbit coupling to PBEsol's converged potential, without further self-consistency. The self-consistent run, which gives the work function, has a Gaussian smearing of 0.06 eV, and k-points that span 60 Å or more. In its fixed potential we took the bands and their slopes at 744 k-points in r²SCAN, on a mesh that is 3 times as fine near the Fermi level. Our own script then continued each level linearly across its cell of that mesh, found the chemical potential at 300 K, and averaged the number of open channels over the electrons' energies. The bulk's values are calculated likewise, along the same direction. The nominal thickness is that of a layer that holds the conductor's atoms at the bulk's mean volume for an atom. The excess energy is at 0 K, over as much of the bulk crystal as its atoms make. 1 fΩ m² is 10⁻¹⁵ Ω m², and one quantum is 77.5 µS.", "structure_found_by": "It's a flat cut through the crystal. It keeps r²SCAN's bulk lattice along its plane, in the shortest repeat. PBEsol relaxed all its atoms, both as cut and from a shaken start with no symmetry. The shaken one ended no lower, to within 5 meV, so r²SCAN then relaxed the other. Longer repeats and other packings weren't searched, so it needn't be the lowest form, and a real film might reconstruct or break up. r²SCAN's relaxation has 0.1 eV of smearing, and k-points that span 40 Å or more. With those it also tried a start with parallel moments and one with mixed signs. No moment of 0.1 μB stayed that lowers the cell by 3 meV, so the final runs start with no spin.", "tests": "Our sums gave free electrons' exact conductance within 1% in one, two and three dimensions, but they can miscount at a node or a small gap, usually upwards, unless the mesh there is very fine. Several metals' bulk conductances are within about 1% of those that a second code, our DFT code, gave by another method, and CoSi's and CuAl2's within 3%. A finer mesh moved most tested bulks' by at most about 1%. In seven films, of Cu, Ru, Mo, NiAl, MoP, CoSi and NbAs, a cutoff of 600 eV, 5 Å more vacuum, denser k-points or a finer mesh for the bands moved r²SCAN's conductance by at most 1.1%, its excess energy by 0.4% and its work function by 0.03 eV (0.7%). ", "lab_check": "The conductance hasn't been checked against measurements. The work functions missed our check, on 24 clean faces of ten elements, in films of 1.5 nm or more, against Derry, Kern and Worth's recommended values (as arXiv:1902.07811 quotes them). On average r²SCAN's were 0.28 eV (5.9%) off, PBEsol's 0.20 eV (4.2%) and RPBE's 0.41 eV (8.7%), mostly too low, where our mark was 5%. Their changes between faces were 38 to 43% off, against a mark of 35%, though about 89% had the right sign.", "results": {"r²SCAN": {"ballistic_conductance_along": {"[010]": {"in_quanta_of_2e2_over_h_per_nm_of_width": 6.97, "per_area_of_the_cross_section_per_fOhm_m2": 0.907, "the_bulk's_per_fOhm_m2": 0.429, "over_the_bulk's": 2.11, "quanta_with_the_chemical_potential_shifted_by_eV": {"-0.2": 7.22, "-0.1": 7.07, "+0.1": 6.72, "+0.2": 6.31}, "conductivity_over_the_bulk's_if_all_states_had_one_lifetime": 1.78}, "[100]": {"in_quanta_of_2e2_over_h_per_nm_of_width": 3.48, "per_area_of_the_cross_section_per_fOhm_m2": 0.453, "the_bulk's_per_fOhm_m2": 0.456, "over_the_bulk's": 0.993, "quanta_with_the_chemical_potential_shifted_by_eV": {"-0.2": 3.89, "-0.1": 3.41, "+0.1": 3.77, "+0.2": 3.58}, "conductivity_over_the_bulk's_if_all_states_had_one_lifetime": 0.517}}, "density_of_states_at_the_chemical_potential_per_eV_and_atom_of_the_conductor": 0.446, "the_bulk's_density_of_states": 0.222, "work_function_eV": 4.81, "excess_energy_eV_per_atom": 0.498, "excess_energy_per_nominal_surface_J_m2": 1.57}, "PBEsol": {"lengths_scaled_by": 0.9954, "ballistic_conductance_along": {"[010]": {"in_quanta_of_2e2_over_h_per_nm_of_width": 6.98, "per_area_of_the_cross_section_per_fOhm_m2": 0.913, "the_bulk's_per_fOhm_m2": 0.434, "over_the_bulk's": 2.1, "quanta_with_the_chemical_potential_shifted_by_eV": {"-0.2": 7.13, "-0.1": 7.07, "+0.1": 6.74, "+0.2": 6.29}, "conductivity_over_the_bulk's_if_all_states_had_one_lifetime": 1.78}, "[100]": {"in_quanta_of_2e2_over_h_per_nm_of_width": 3.47, "per_area_of_the_cross_section_per_fOhm_m2": 0.454, "the_bulk's_per_fOhm_m2": 0.45, "over_the_bulk's": 1.01, "quanta_with_the_chemical_potential_shifted_by_eV": {"-0.2": 3.93, "-0.1": 3.43, "+0.1": 3.73, "+0.2": 3.57}, "conductivity_over_the_bulk's_if_all_states_had_one_lifetime": 0.529}}, "density_of_states_at_the_chemical_potential_per_eV_and_atom_of_the_conductor": 0.468, "the_bulk's_density_of_states": 0.233, "work_function_eV": 4.74, "excess_energy_eV_per_atom": 0.533, "excess_energy_per_nominal_surface_J_m2": 1.7}, "RPBE": {"lengths_scaled_by": 1.0107, "ballistic_conductance_along": {"[010]": {"in_quanta_of_2e2_over_h_per_nm_of_width": 6.85, "per_area_of_the_cross_section_per_fOhm_m2": 0.882, "the_bulk's_per_fOhm_m2": 0.425, "over_the_bulk's": 2.07, "quanta_with_the_chemical_potential_shifted_by_eV": {"-0.2": 7.17, "-0.1": 6.9, "+0.1": 6.62, "+0.2": 6.22}, "conductivity_over_the_bulk's_if_all_states_had_one_lifetime": 1.84}, "[100]": {"in_quanta_of_2e2_over_h_per_nm_of_width": 3.4, "per_area_of_the_cross_section_per_fOhm_m2": 0.438, "the_bulk's_per_fOhm_m2": 0.434, "over_the_bulk's": 1.01, "quanta_with_the_chemical_potential_shifted_by_eV": {"-0.2": 3.79, "-0.1": 3.33, "+0.1": 3.68, "+0.2": 3.49}, "conductivity_over_the_bulk's_if_all_states_had_one_lifetime": 0.552}}, "density_of_states_at_the_chemical_potential_per_eV_and_atom_of_the_conductor": 0.46, "the_bulk's_density_of_states": 0.243, "work_function_eV": 4.63, "excess_energy_eV_per_atom": 0.397, "excess_energy_per_nominal_surface_J_m2": 1.23}, "PBEsol+SOC": {"lengths_scaled_by": 0.9954, "ballistic_conductance_along": {"[010]": {"in_quanta_of_2e2_over_h_per_nm_of_width": 6.97, "per_area_of_the_cross_section_per_fOhm_m2": 0.912, "the_bulk's_per_fOhm_m2": 0.407, "over_the_bulk's": 2.24, "quanta_with_the_chemical_potential_shifted_by_eV": {"-0.2": 7.16, "-0.1": 7.09, "+0.1": 6.66, "+0.2": 6.23}, "conductivity_over_the_bulk's_if_all_states_had_one_lifetime": 1.83}, "[100]": {"in_quanta_of_2e2_over_h_per_nm_of_width": 3.28, "per_area_of_the_cross_section_per_fOhm_m2": 0.429, "the_bulk's_per_fOhm_m2": 0.451, "over_the_bulk's": 0.952, "quanta_with_the_chemical_potential_shifted_by_eV": {"-0.2": 3.7, "-0.1": 3.21, "+0.1": 3.62, "+0.2": 3.43}, "conductivity_over_the_bulk's_if_all_states_had_one_lifetime": 0.491}}, "density_of_states_at_the_chemical_potential_per_eV_and_atom_of_the_conductor": 0.498, "the_bulk's_density_of_states": 0.242}}, "agreement_on_the_conductance_per_area": {"[010]": {"range_across_methods_as_percent_of_their_mean": 3, "it_is": "above the bulk's in every method"}, "[100]": {"range_across_methods_as_percent_of_their_mean": 6, "it_is": "within 3% of the bulk's in at least one method"}}, "inside_the_film": {"about": "In r²SCAN. The shares of the conductance along [010] weigh each state by its projections on the atoms' spheres, which favour d orbitals.", "layers": 8, "spacings_of_the_top_layers_in_the_bulk_and_here_A": [[0.663, 0.931], [0.669, 0.27], [0.663, 0.598]], "percent_of_the_conductance_by_layer_from_the_top": [["Si", 11.1], ["Pt", 17.3], ["Pt", 16.9], ["Si", 4.7], ["Si", 4.7], ["Pt", 16.9], ["Pt", 17.3], ["Si", 11.1]]}, "structure_in_r²SCAN": {"repeat_A": [[3.6133, 0.0, 0.0], [0.0, 5.6158, 0.0]], "currents'_directions": {"[010]": [1.0, 0.0, 0.0], "[100]": [0.0, -1.0, 0.0]}, "atoms_A": [["Si", 4.517, -1.12, 7.549], ["Pt", 2.71, -2.743, 8.481], ["Pt", 2.71, -0.037, 8.75], ["Si", 4.517, -4.026, 9.349], ["Si", 2.71, -1.589, 10.651], ["Pt", 4.517, 0.037, 11.25], ["Pt", 4.517, -2.872, 11.519], ["Si", 2.71, -4.496, 12.451]]}, "run_times": ["r²SCAN relaxation of a bulk crystal, in VASP, 2 runs (8 atoms): 146 to 396 s each on 16 vCPUs (AMD EPYC).", "r²SCAN bands of a bulk crystal, in VASP (8 atoms): 696 s on 32 vCPUs (AMD EPYC).", "PBEsol relaxation of a bulk crystal, in VASP, 2 runs (8 atoms): 35 to 185 s each on 16 vCPUs (Intel Xeon).", "PBEsol bands of a bulk crystal, in VASP (8 atoms): 383 s on 32 vCPUs (Intel Xeon).", "RPBE relaxation of a bulk crystal, in VASP, 2 runs (8 atoms): 37 to 181 s each on 16 vCPUs (AMD EPYC, Intel Xeon).", "RPBE bands of a bulk crystal, in VASP (8 atoms): 431 s on 32 vCPUs (AMD EPYC).", "PBEsol bands with spin–orbit coupling of a bulk crystal, in VASP (8 atoms): 1,578 s on 32 vCPUs (AMD EPYC).", "PBEsol relaxation of a film, in VASP, 2 runs (8 atoms): 200 to 380 s each on 16 vCPUs (Intel Xeon).", "r²SCAN relaxation of a film, in VASP (8 atoms): 380 s on 16 vCPUs (AMD EPYC).", "r²SCAN single point of a film, in VASP, 2 runs (8 atoms): 305 to 374 s each on 16 vCPUs (Intel Xeon).", "r²SCAN bands of a film, in VASP (8 atoms): 3,189 s on 16 vCPUs (AMD EPYC).", "r²SCAN single point of a bulk crystal, in VASP (8 atoms): 205 s on 16 vCPUs (AMD EPYC).", "PBEsol bands of a film, in VASP (8 atoms): 2,673 s on 16 vCPUs (AMD EPYC).", "PBEsol single point of a bulk crystal, in VASP (8 atoms): 107 s on 16 vCPUs (Intel Xeon).", "RPBE bands of a film, in VASP (8 atoms): 1,324 s on 16 vCPUs (AMD EPYC).", "RPBE single point of a bulk crystal, in VASP (8 atoms): 110 s on 16 vCPUs (AMD EPYC).", "PBEsol bands with spin–orbit coupling of a film, in VASP (8 atoms): 9,422 s on 16 vCPUs (AMD EPYC)."]}